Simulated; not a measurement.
{"series": "On HfF₄(100) with one added HfF₄ unit, one Hf atom takes 4 of an anionic ligand in exchange for the surface's halide", "what_changes": "the ligand", "about": "These values are gathered from the members' own records, and the series may have further members that aren't given here. A pair of members is compared in the methods that have both. The methods disagree on it if two put it in opposite orders, each by more than any stated margin, and it's otherwise too close to tell if one is within that margin. Signs are counted likewise. A percentage is null where the mean size is within the margin. Agreement between methods doesn't show that they're right.", "quantities": [{"quantity": "the energy to take up the last ligand from its acid, in eV", "methods_and_checks": ["A model of a step in thermal atomic layer etching. Materials and reagents are varied systematically, so this pair needn't be a known or workable etch. Each value is the energy of its equation's right side less the left, so a large positive one is a very unfavourable step. What isn't in square brackets is a gas. Each gas is the one written molecule, though some would condense or form dimers, as those of Al and Ga do strongly. Plane-wave PAW DFT, with no zero-point terms. Learned potentials proposed the structures, r²SCAN+rVV10 converged them, and any other method is a single point on those. RPBE has no dispersion term, so can put a state that dispersion binds, as it does a large adsorbed molecule, far too high. This sort missed our check against the temperatures at which chlorosilanes and TiCl₄ begin to etch fluoride powders, which tests only an order. Over 17 cases, the energy of an atom's whole removal from one flat face in r²SCAN+rVV10 put 28 of 38 like pairs (74%) in the measured order, where the mark was 75% and chance gives 50%. Those cases rest on seven slabs, and no other ligand or sort of surface was tested. With two or more ligands on the atom, one search alone can miss a far lower form. "], "members": [{"member": "Br", "note": "[Hf with 3 Br] + HBr → [Hf with 4 Br] + HF. It starts from a rebuilt surface, 0.09 eV below the prepared one in r²SCAN+rVV10, in which the Hf atom has 6 F as neighbours. HSE06-D3(BJ), rev-vdW-DF2 and above all RPBE put the prepared surface below the rebuilt one, which shifts their values wherever only one side is rebuilt. With 4 Br, 1 of the surface's own F has gone to a new site, and that state's energy includes this, on which the methods can differ much. With 4 Br, a ligand is mainly bonded to a neighbouring Hf atom.", "r²SCAN+rVV10": 0.42, "HSE06-D3(BJ)": 0.24, "rev-vdW-DF2": 0.37, "ωB97M-V": 0.35}, {"member": "CH₃", "note": "One of its states wasn't found as a sound minimum, though it may have one."}, {"member": "Cl", "note": "[Hf with 3 Cl] + HCl → [Hf with 4 Cl] + HF. It starts from a rebuilt surface, 0.09 eV below the prepared one in r²SCAN+rVV10, in which the Hf atom has 6 F as neighbours. HSE06-D3(BJ), rev-vdW-DF2 and above all RPBE put the prepared surface below the rebuilt one, which shifts their values wherever only one side is rebuilt. With 4 Cl, the Hf atom has moved 2.0 Å from its place in the rebuilt surface. With 4 Cl, a ligand is mainly bonded to a neighbouring Hf atom.", "r²SCAN+rVV10": 0.42, "HSE06-D3(BJ)": 0.28, "rev-vdW-DF2": 0.34, "RPBE": 0.38, "ωB97M-V": 0.36}, {"member": "C₂H₅", "note": "[Hf with 3 C₂H₅] + C₂H₆ → [Hf with 4 C₂H₅] + HF. It starts from a rebuilt surface, 0.09 eV below the prepared one in r²SCAN+rVV10, in which the Hf atom has 6 F as neighbours. HSE06-D3(BJ), rev-vdW-DF2 and above all RPBE put the prepared surface below the rebuilt one, which shifts their values wherever only one side is rebuilt. With 3 C₂H₅, a form with a ligand on a neighbouring atom may lie lower. With 3 C₂H₅, a ligand is mainly bonded to a neighbouring Hf atom. With 4 C₂H₅, a form with a ligand on a neighbouring atom may lie lower. With 4 C₂H₅, the Hf atom has moved 2.1 Å from its place in the rebuilt surface. With 4 C₂H₅, a ligand is mainly bonded to a neighbouring Hf atom.", "r²SCAN+rVV10": 3.15, "HSE06-D3(BJ)": 2.98, "rev-vdW-DF2": 3.02, "RPBE": 3.21, "ωB97M-V": 3.11}, {"member": "H", "note": "[Hf with 3 H] + H₂ → [Hf with 4 H] + HF. It starts from a rebuilt surface, 0.09 eV below the prepared one in r²SCAN+rVV10, in which the Hf atom has 6 F as neighbours. HSE06-D3(BJ), rev-vdW-DF2 and above all RPBE put the prepared surface below the rebuilt one, which shifts their values wherever only one side is rebuilt. With 3 H, a form with a ligand on a neighbouring atom may lie lower. With 3 H, 1 H lies under the surface, and no way there was calculated. So that state's energy isn't that of binding on top. With 3 H, the Hf atom has moved 2.8 Å from its place in the rebuilt surface. With 4 H, a form with a ligand on a neighbouring atom may lie lower. With 4 H, 1 H lies under the surface, and no way there was calculated. So that state's energy isn't that of binding on top. With 4 H, the Hf atom has moved 2.8 Å from its place in the rebuilt surface.", "r²SCAN+rVV10": 1.94, "HSE06-D3(BJ)": 1.63, "rev-vdW-DF2": 1.76, "RPBE": 1.48, "ωB97M-V": 1.84}, {"member": "HCOO", "note": "[Hf with 3 HCOO] + HCOOH → [Hf with 4 HCOO] + HF. It starts from a rebuilt surface, 0.09 eV below the prepared one in r²SCAN+rVV10, in which the Hf atom has 6 F as neighbours. HSE06-D3(BJ), rev-vdW-DF2 and above all RPBE put the prepared surface below the rebuilt one, which shifts their values wherever only one side is rebuilt.", "r²SCAN+rVV10": 0.12, "HSE06-D3(BJ)": 0.14, "rev-vdW-DF2": 0.16, "RPBE": 0.65, "ωB97M-V": 0.09}, {"member": "I", "note": "[Hf with 3 I] + HI → [Hf with 4 I] + HF. It starts from a rebuilt surface, 0.09 eV below the prepared one in r²SCAN+rVV10, in which the Hf atom has 6 F as neighbours. HSE06-D3(BJ), rev-vdW-DF2 and above all RPBE put the prepared surface below the rebuilt one, which shifts their values wherever only one side is rebuilt. With 3 I, 1 of the surface's own F has gone to a new site, and that state's energy includes this, on which the methods can differ much. With 4 I, a form with a ligand on a neighbouring atom may lie lower. With 4 I, 1 of the surface's own F has gone to a new site, and that state's energy includes this, on which the methods can differ much.", "r²SCAN+rVV10": 0.7, "HSE06-D3(BJ)": 0.42, "rev-vdW-DF2": 0.67, "ωB97M-V": 0.64}, {"member": "NMe₂", "note": "[Hf with 3 NMe₂] + HNMe₂ → [Hf with 4 NMe₂] + HF. It starts from a rebuilt surface, 0.09 eV below the prepared one in r²SCAN+rVV10, in which the Hf atom has 6 F as neighbours. HSE06-D3(BJ), rev-vdW-DF2 and above all RPBE put the prepared surface below the rebuilt one, which shifts their values wherever only one side is rebuilt. With 3 NMe₂, the Hf atom has moved 2.3 Å from its place in the rebuilt surface, and is already partly removed. With 4 NMe₂, the Hf atom has moved 2.8 Å from its place in the rebuilt surface, and is already partly removed. NMe₂ is dimethylamide.", "r²SCAN+rVV10": 1.41, "HSE06-D3(BJ)": 1.31, "rev-vdW-DF2": 1.36, "ωB97M-V": 1.38}, {"member": "OCH₃", "note": "[Hf with 3 OCH₃] + CH₃OH → [Hf with 4 OCH₃] + HF. It starts from a rebuilt surface, 0.09 eV below the prepared one in r²SCAN+rVV10, in which the Hf atom has 6 F as neighbours. HSE06-D3(BJ), rev-vdW-DF2 and above all RPBE put the prepared surface below the rebuilt one, which shifts their values wherever only one side is rebuilt. With 3 OCH₃, the Hf atom has moved 2.9 Å from its place in the rebuilt surface. With 4 OCH₃, the Hf atom has moved 2.9 Å from its place in the rebuilt surface.", "r²SCAN+rVV10": 0.28, "HSE06-D3(BJ)": 0.24, "rev-vdW-DF2": 0.27, "RPBE": 0.48, "ωB97M-V": 0.25}, {"member": "acac", "note": "[Hf with 3 acac] + Hacac → [Hf with 4 acac] + HF. It starts from a rebuilt surface, 0.09 eV below the prepared one in r²SCAN+rVV10, in which the Hf atom has 6 F as neighbours. HSE06-D3(BJ), rev-vdW-DF2 and above all RPBE put the prepared surface below the rebuilt one, which shifts their values wherever only one side is rebuilt. With 4 acac, the Hf atom has moved 2.2 Å from its place in the rebuilt surface, and is already partly removed. acac is acetylacetonate. By a learned potential, the surface with 3 acac on its Hf atom and 3 F fewer is metastable by about 0.3 eV. Its own record lists a doubt.", "r²SCAN+rVV10": 0.46, "HSE06-D3(BJ)": 0.48, "rev-vdW-DF2": 0.5, "ωB97M-V": 0.33}, {"member": "hfac", "note": "[Hf with 3 hfac] + Hhfac → [Hf with 4 hfac] + HF. It starts from a rebuilt surface, 0.09 eV below the prepared one in r²SCAN+rVV10, in which the Hf atom has 6 F as neighbours. HSE06-D3(BJ), rev-vdW-DF2 and above all RPBE put the prepared surface below the rebuilt one, which shifts their values wherever only one side is rebuilt. With 3 hfac, 1 of the surface's own F has gone to a new site, and that state's energy includes this, on which the methods can differ much. hfac is hexafluoroacetylacetonate. Its own record lists a doubt.", "r²SCAN+rVV10": 0.44, "HSE06-D3(BJ)": 0.71, "rev-vdW-DF2": 0.68, "ωB97M-V": 0.42}]}, {"quantity": "the energy for the atom to leave with its ligands, in eV", "methods_and_checks": ["A model of a step in thermal atomic layer etching. Materials and reagents are varied systematically, so this pair needn't be a known or workable etch. Each value is the energy of its equation's right side less the left, so a large positive one is a very unfavourable step. What isn't in square brackets is a gas. Each gas is the one written molecule, though some would condense or form dimers, as those of Al and Ga do strongly. Plane-wave PAW DFT, with no zero-point terms. Learned potentials proposed the structures, r²SCAN+rVV10 converged them, and any other method is a single point on those. RPBE has no dispersion term, so can put a state that dispersion binds, as it does a large adsorbed molecule, far too high. This sort missed our check against the temperatures at which chlorosilanes and TiCl₄ begin to etch fluoride powders, which tests only an order. Over 17 cases, the energy of an atom's whole removal from one flat face in r²SCAN+rVV10 put 28 of 38 like pairs (74%) in the measured order, where the mark was 75% and chance gives 50%. Those cases rest on seven slabs, and no other ligand or sort of surface was tested. With two or more ligands on the atom, one search alone can miss a far lower form. "], "members": [{"member": "Br", "note": "[Hf with 4 Br] → [vacancy] + HfBr₄. It starts from a rebuilt surface, 0.09 eV below the prepared one in r²SCAN+rVV10, in which the Hf atom has 6 F as neighbours. HSE06-D3(BJ), rev-vdW-DF2 and above all RPBE put the prepared surface below the rebuilt one, which shifts their values wherever only one side is rebuilt. With 4 Br, 1 of the surface's own F has gone to a new site, and that state's energy includes this, on which the methods can differ much. With 4 Br, a ligand is mainly bonded to a neighbouring Hf atom.", "r²SCAN+rVV10": 1.61, "HSE06-D3(BJ)": 1.48, "rev-vdW-DF2": 1.04, "ωB97M-V": 1.77}, {"member": "CH₃", "note": "One of its states wasn't found as a sound minimum, though it may have one."}, {"member": "Cl", "note": "[Hf with 4 Cl] → [vacancy] + HfCl₄. It starts from a rebuilt surface, 0.09 eV below the prepared one in r²SCAN+rVV10, in which the Hf atom has 6 F as neighbours. HSE06-D3(BJ), rev-vdW-DF2 and above all RPBE put the prepared surface below the rebuilt one, which shifts their values wherever only one side is rebuilt. With 4 Cl, the Hf atom has moved 2.0 Å from its place in the rebuilt surface. With 4 Cl, a ligand is mainly bonded to a neighbouring Hf atom.", "r²SCAN+rVV10": 1.63, "HSE06-D3(BJ)": 1.41, "rev-vdW-DF2": 1.08, "RPBE": -0.63, "ωB97M-V": 1.77}, {"member": "C₂H₅", "note": "[Hf with 4 C₂H₅] → [vacancy] + Hf(C₂H₅)₄. It starts from a rebuilt surface, 0.09 eV below the prepared one in r²SCAN+rVV10, in which the Hf atom has 6 F as neighbours. HSE06-D3(BJ), rev-vdW-DF2 and above all RPBE put the prepared surface below the rebuilt one, which shifts their values wherever only one side is rebuilt. With 4 C₂H₅, a form with a ligand on a neighbouring atom may lie lower. With 4 C₂H₅, the Hf atom has moved 2.1 Å from its place in the rebuilt surface. With 4 C₂H₅, a ligand is mainly bonded to a neighbouring Hf atom.", "r²SCAN+rVV10": 1.88, "HSE06-D3(BJ)": 1.59, "rev-vdW-DF2": 1.18, "ωB97M-V": 1.9}, {"member": "H", "note": "[Hf with 4 H] → [vacancy] + HfH₄. It starts from a rebuilt surface, 0.09 eV below the prepared one in r²SCAN+rVV10, in which the Hf atom has 6 F as neighbours. HSE06-D3(BJ), rev-vdW-DF2 and above all RPBE put the prepared surface below the rebuilt one, which shifts their values wherever only one side is rebuilt. With 4 H, a form with a ligand on a neighbouring atom may lie lower. With 4 H, 1 H lies under the surface, and no way there was calculated. So that state's energy isn't that of binding on top. With 4 H, the Hf atom has moved 2.8 Å from its place in the rebuilt surface.", "r²SCAN+rVV10": 3.96, "HSE06-D3(BJ)": 3.87, "rev-vdW-DF2": 3.6, "RPBE": 2.51, "ωB97M-V": 3.71}, {"member": "HCOO", "note": "[Hf with 4 HCOO] → [vacancy] + Hf(HCOO)₄. It starts from a rebuilt surface, 0.09 eV below the prepared one in r²SCAN+rVV10, in which the Hf atom has 6 F as neighbours. HSE06-D3(BJ), rev-vdW-DF2 and above all RPBE put the prepared surface below the rebuilt one, which shifts their values wherever only one side is rebuilt.", "r²SCAN+rVV10": 3.87, "HSE06-D3(BJ)": 3.55, "rev-vdW-DF2": 3.1, "RPBE": 0.56, "ωB97M-V": 4.03}, {"member": "I", "note": "[Hf with 4 I] → [vacancy] + HfI₄. It starts from a rebuilt surface, 0.09 eV below the prepared one in r²SCAN+rVV10, in which the Hf atom has 6 F as neighbours. HSE06-D3(BJ), rev-vdW-DF2 and above all RPBE put the prepared surface below the rebuilt one, which shifts their values wherever only one side is rebuilt. With 4 I, a form with a ligand on a neighbouring atom may lie lower. With 4 I, 1 of the surface's own F has gone to a new site, and that state's energy includes this, on which the methods can differ much.", "r²SCAN+rVV10": 1.55, "HSE06-D3(BJ)": 1.55, "rev-vdW-DF2": 0.96, "ωB97M-V": 1.77}, {"member": "NMe₂", "note": "[Hf with 4 NMe₂] → [vacancy] + Hf(NMe₂)₄. It starts from a rebuilt surface, 0.09 eV below the prepared one in r²SCAN+rVV10, in which the Hf atom has 6 F as neighbours. HSE06-D3(BJ), rev-vdW-DF2 and above all RPBE put the prepared surface below the rebuilt one, which shifts their values wherever only one side is rebuilt. With 4 NMe₂, the Hf atom has moved 2.8 Å from its place in the rebuilt surface, and is already partly removed.", "r²SCAN+rVV10": 3.33, "HSE06-D3(BJ)": 2.95, "rev-vdW-DF2": 2.48, "RPBE": -0.43, "ωB97M-V": 3.36}, {"member": "OCH₃", "note": "[Hf with 4 OCH₃] → [vacancy] + Hf(OCH₃)₄. It starts from a rebuilt surface, 0.09 eV below the prepared one in r²SCAN+rVV10, in which the Hf atom has 6 F as neighbours. HSE06-D3(BJ), rev-vdW-DF2 and above all RPBE put the prepared surface below the rebuilt one, which shifts their values wherever only one side is rebuilt. With 4 OCH₃, the Hf atom has moved 2.9 Å from its place in the rebuilt surface.", "r²SCAN+rVV10": 3.59, "HSE06-D3(BJ)": 3.17, "rev-vdW-DF2": 2.9, "RPBE": 0.7, "ωB97M-V": 3.62}, {"member": "acac", "note": "[Hf with 4 acac] → [vacancy] + Hf(acac)₄. It starts from a rebuilt surface, 0.09 eV below the prepared one in r²SCAN+rVV10, in which the Hf atom has 6 F as neighbours. HSE06-D3(BJ), rev-vdW-DF2 and above all RPBE put the prepared surface below the rebuilt one, which shifts their values wherever only one side is rebuilt. With 4 acac, the Hf atom has moved 2.2 Å from its place in the rebuilt surface, and is already partly removed. Its own record lists a doubt.", "r²SCAN+rVV10": 3.51, "HSE06-D3(BJ)": 3.26, "rev-vdW-DF2": 2.67, "ωB97M-V": 3.65}, {"member": "hfac", "note": "[Hf with 4 hfac] → [vacancy] + Hf(hfac)₄. It starts from a rebuilt surface, 0.09 eV below the prepared one in r²SCAN+rVV10, in which the Hf atom has 6 F as neighbours. HSE06-D3(BJ), rev-vdW-DF2 and above all RPBE put the prepared surface below the rebuilt one, which shifts their values wherever only one side is rebuilt. Its own record lists a doubt.", "r²SCAN+rVV10": 2.42, "HSE06-D3(BJ)": 1.42, "rev-vdW-DF2": 1.18, "ωB97M-V": 2.4}]}, {"quantity": "the energy of the whole removal from this site, in eV", "methods_and_checks": ["A model of a step in thermal atomic layer etching. Materials and reagents are varied systematically, so this pair needn't be a known or workable etch. Each value is the energy of its equation's right side less the left, so a large positive one is a very unfavourable step. What isn't in square brackets is a gas. Each gas is the one written molecule, though some would condense or form dimers, as those of Al and Ga do strongly. Plane-wave PAW DFT, with no zero-point terms. Learned potentials proposed the structures, r²SCAN+rVV10 converged them, and any other method is a single point on those. RPBE has no dispersion term, so can put a state that dispersion binds, as it does a large adsorbed molecule, far too high. This sort missed our check against the temperatures at which chlorosilanes and TiCl₄ begin to etch fluoride powders, which tests only an order. Over 17 cases, the energy of an atom's whole removal from one flat face in r²SCAN+rVV10 put 28 of 38 like pairs (74%) in the measured order, where the mark was 75% and chance gives 50%. Those cases rest on seven slabs, and no other ligand or sort of surface was tested. With two or more ligands on the atom, one search alone can miss a far lower form. "], "members": [{"member": "Br", "note": "[surface] + 4 HBr → [vacancy] + HfBr₄ + 4 HF. It starts from a rebuilt surface, 0.09 eV below the prepared one in r²SCAN+rVV10, in which the Hf atom has 6 F as neighbours. HSE06-D3(BJ), rev-vdW-DF2 and above all RPBE put the prepared surface below the rebuilt one, which shifts their values wherever only one side is rebuilt.", "HSE06-D3(BJ)": 2.02, "rev-vdW-DF2": 2.14, "ωB97M-V": 3.04}, {"member": "CH₃", "note": "[surface] + 4 CH₄ → [vacancy] + Hf(CH₃)₄ + 4 HF. It starts from a rebuilt surface, 0.09 eV below the prepared one in r²SCAN+rVV10, in which the Hf atom has 6 F as neighbours. HSE06-D3(BJ), rev-vdW-DF2 and above all RPBE put the prepared surface below the rebuilt one, which shifts their values wherever only one side is rebuilt.", "r²SCAN+rVV10": 12.07, "HSE06-D3(BJ)": 10.95, "rev-vdW-DF2": 10.89, "RPBE": 8.77, "ωB97M-V": 11.85}, {"member": "Cl", "note": "[surface] + 4 HCl → [vacancy] + HfCl₄ + 4 HF. It starts from a rebuilt surface, 0.09 eV below the prepared one in r²SCAN+rVV10, in which the Hf atom has 6 F as neighbours. HSE06-D3(BJ), rev-vdW-DF2 and above all RPBE put the prepared surface below the rebuilt one, which shifts their values wherever only one side is rebuilt.", "HSE06-D3(BJ)": 2.1, "rev-vdW-DF2": 2.1, "ωB97M-V": 3.02}, {"member": "C₂H₅", "note": "[surface] + 4 C₂H₆ → [vacancy] + Hf(C₂H₅)₄ + 4 HF. It starts from a rebuilt surface, 0.09 eV below the prepared one in r²SCAN+rVV10, in which the Hf atom has 6 F as neighbours. HSE06-D3(BJ), rev-vdW-DF2 and above all RPBE put the prepared surface below the rebuilt one, which shifts their values wherever only one side is rebuilt.", "r²SCAN+rVV10": 12.36, "HSE06-D3(BJ)": 11.29, "rev-vdW-DF2": 11.16, "RPBE": 9.36, "ωB97M-V": 12.21}, {"member": "H", "note": "[surface] + 4 H₂ → [vacancy] + HfH₄ + 4 HF. It starts from a rebuilt surface, 0.09 eV below the prepared one in r²SCAN+rVV10, in which the Hf atom has 6 F as neighbours. HSE06-D3(BJ), rev-vdW-DF2 and above all RPBE put the prepared surface below the rebuilt one, which shifts their values wherever only one side is rebuilt.", "r²SCAN+rVV10": 11.84, "HSE06-D3(BJ)": 10.42, "rev-vdW-DF2": 10.68, "RPBE": 8.15, "ωB97M-V": 11.28}, {"member": "HCOO", "note": "[surface] + 4 HCOOH → [vacancy] + Hf(HCOO)₄ + 4 HF. It starts from a rebuilt surface, 0.09 eV below the prepared one in r²SCAN+rVV10, in which the Hf atom has 6 F as neighbours. HSE06-D3(BJ), rev-vdW-DF2 and above all RPBE put the prepared surface below the rebuilt one, which shifts their values wherever only one side is rebuilt.", "r²SCAN+rVV10": 2.8, "HSE06-D3(BJ)": 2.34, "rev-vdW-DF2": 2.18, "ωB97M-V": 2.75}, {"member": "I", "note": "[surface] + 4 HI → [vacancy] + HfI₄ + 4 HF. It starts from a rebuilt surface, 0.09 eV below the prepared one in r²SCAN+rVV10, in which the Hf atom has 6 F as neighbours. HSE06-D3(BJ), rev-vdW-DF2 and above all RPBE put the prepared surface below the rebuilt one, which shifts their values wherever only one side is rebuilt.", "r²SCAN+rVV10": 3.52, "HSE06-D3(BJ)": 2.43, "rev-vdW-DF2": 2.7, "RPBE": 0.7, "ωB97M-V": 3.63}, {"member": "NMe₂", "note": "[surface] + 4 HNMe₂ → [vacancy] + Hf(NMe₂)₄ + 4 HF. It starts from a rebuilt surface, 0.09 eV below the prepared one in r²SCAN+rVV10, in which the Hf atom has 6 F as neighbours. HSE06-D3(BJ), rev-vdW-DF2 and above all RPBE put the prepared surface below the rebuilt one, which shifts their values wherever only one side is rebuilt.", "r²SCAN+rVV10": 6.99, "HSE06-D3(BJ)": 6.11, "rev-vdW-DF2": 5.83, "ωB97M-V": 6.98}, {"member": "OCH₃", "note": "[surface] + 4 CH₃OH → [vacancy] + Hf(OCH₃)₄ + 4 HF. It starts from a rebuilt surface, 0.09 eV below the prepared one in r²SCAN+rVV10, in which the Hf atom has 6 F as neighbours. HSE06-D3(BJ), rev-vdW-DF2 and above all RPBE put the prepared surface below the rebuilt one, which shifts their values wherever only one side is rebuilt.", "r²SCAN+rVV10": 4.09, "HSE06-D3(BJ)": 3.31, "rev-vdW-DF2": 3.04, "ωB97M-V": 4.05}, {"member": "acac", "note": "[surface] + 4 Hacac → [vacancy] + Hf(acac)₄ + 4 HF. It starts from a rebuilt surface, 0.09 eV below the prepared one in r²SCAN+rVV10, in which the Hf atom has 6 F as neighbours. HSE06-D3(BJ), rev-vdW-DF2 and above all RPBE put the prepared surface below the rebuilt one, which shifts their values wherever only one side is rebuilt. Its own record lists a doubt.", "r²SCAN+rVV10": 2.17, "HSE06-D3(BJ)": 1.67, "rev-vdW-DF2": 1.62, "ωB97M-V": 1.82}, {"member": "hfac", "note": "[surface] + 4 Hhfac → [vacancy] + Hf(hfac)₄ + 4 HF. It starts from a rebuilt surface, 0.09 eV below the prepared one in r²SCAN+rVV10, in which the Hf atom has 6 F as neighbours. HSE06-D3(BJ), rev-vdW-DF2 and above all RPBE put the prepared surface below the rebuilt one, which shifts their values wherever only one side is rebuilt. Its own record lists a doubt.", "r²SCAN+rVV10": 1.48, "HSE06-D3(BJ)": 1.08, "ωB97M-V": 1.29}]}, {"quantity": "the energy of the whole removal from the bulk crystal, in eV", "methods_and_checks": ["A model of a step in thermal atomic layer etching. Materials and reagents are varied systematically, so this pair needn't be a known or workable etch. Each value is the energy of its equation's right side less the left, so a large positive one is a very unfavourable step. What isn't in square brackets is a gas. Each gas is the one written molecule, though some would condense or form dimers, as those of Al and Ga do strongly. Plane-wave PAW DFT, with no zero-point terms. Learned potentials proposed the structures, r²SCAN+rVV10 converged them, and any other method is a single point on those. RPBE has no dispersion term, so can put a state that dispersion binds, as it does a large adsorbed molecule, far too high. This sort missed our check against the temperatures at which chlorosilanes and TiCl₄ begin to etch fluoride powders, which tests only an order. Over 17 cases, the energy of an atom's whole removal from one flat face in r²SCAN+rVV10 put 28 of 38 like pairs (74%) in the measured order, where the mark was 75% and chance gives 50%. Those cases rest on seven slabs, and no other ligand or sort of surface was tested. With two or more ligands on the atom, one search alone can miss a far lower form. "], "members": [{"member": "Br", "note": "[Hf's share of the crystal] + 4 HBr → HfBr₄ + 4 HF.", "r²SCAN+rVV10": 3.48, "HSE06-D3(BJ)": 2.79, "rev-vdW-DF2": 2.85, "RPBE": 1.42, "ωB97M-V": 3.54}, {"member": "CH₃", "note": "[Hf's share of the crystal] + 4 CH₄ → Hf(CH₃)₄ + 4 HF.", "r²SCAN+rVV10": 12.58, "HSE06-D3(BJ)": 11.73, "rev-vdW-DF2": 11.59, "RPBE": 10.04, "ωB97M-V": 12.35}, {"member": "Cl", "note": "[Hf's share of the crystal] + 4 HCl → HfCl₄ + 4 HF.", "r²SCAN+rVV10": 3.49, "HSE06-D3(BJ)": 2.87, "rev-vdW-DF2": 2.81, "RPBE": 1.38, "ωB97M-V": 3.53}, {"member": "C₂H₅", "note": "[Hf's share of the crystal] + 4 C₂H₆ → Hf(C₂H₅)₄ + 4 HF.", "r²SCAN+rVV10": 12.88, "HSE06-D3(BJ)": 12.06, "rev-vdW-DF2": 11.87, "RPBE": 10.63, "ωB97M-V": 12.72}, {"member": "H", "note": "[Hf's share of the crystal] + 4 H₂ → HfH₄ + 4 HF.", "r²SCAN+rVV10": 12.35, "HSE06-D3(BJ)": 11.19, "rev-vdW-DF2": 11.39, "RPBE": 9.42, "ωB97M-V": 11.78}, {"member": "HCOO", "note": "[Hf's share of the crystal] + 4 HCOOH → Hf(HCOO)₄ + 4 HF.", "r²SCAN+rVV10": 3.32, "HSE06-D3(BJ)": 3.12, "rev-vdW-DF2": 2.89, "RPBE": 2.19, "ωB97M-V": 3.25}, {"member": "I", "note": "[Hf's share of the crystal] + 4 HI → HfI₄ + 4 HF.", "r²SCAN+rVV10": 4.03, "HSE06-D3(BJ)": 3.21, "rev-vdW-DF2": 3.41, "ωB97M-V": 4.13}, {"member": "NMe₂", "note": "[Hf's share of the crystal] + 4 HNMe₂ → Hf(NMe₂)₄ + 4 HF.", "r²SCAN+rVV10": 7.5, "HSE06-D3(BJ)": 6.89, "rev-vdW-DF2": 6.54, "RPBE": 5.7, "ωB97M-V": 7.49}, {"member": "OCH₃", "note": "[Hf's share of the crystal] + 4 CH₃OH → Hf(OCH₃)₄ + 4 HF.", "r²SCAN+rVV10": 4.61, "HSE06-D3(BJ)": 4.08, "rev-vdW-DF2": 3.75, "RPBE": 2.59, "ωB97M-V": 4.55}, {"member": "acac", "note": "[Hf's share of the crystal] + 4 Hacac → Hf(acac)₄ + 4 HF. Its own record lists a doubt.", "r²SCAN+rVV10": 2.68, "HSE06-D3(BJ)": 2.44, "rev-vdW-DF2": 2.33, "RPBE": 2.37, "ωB97M-V": 2.33}, {"member": "hfac", "note": "[Hf's share of the crystal] + 4 Hhfac → Hf(hfac)₄ + 4 HF. Its own record lists a doubt.", "r²SCAN+rVV10": 2.0, "HSE06-D3(BJ)": 1.85, "rev-vdW-DF2": 1.68, "RPBE": 1.79, "ωB97M-V": 1.8}]}]}